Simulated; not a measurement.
{"formula": "Li2Ti6O13", "space_group": "C2/m", "property": "point defect", "of": {"defect": "Ti vacancy", "site": ["Ti", "4i", 0.2295, 0, 0.7711]}, "method": {"name": "HSE06 supercell at one k-point, with the atoms held where r²SCAN left them after a search in PBEsol, and corrected for its size", "program": "VASP 6.6.1, with our DFT code for the band gap and the permittivities, and pydefect 0.10.1 for the correction"}, "notes": ["At a charge of −2 or above, the vacancy's holes can bond the anions around it in many ways. So further starting structures brought those anions together, or moved one towards the empty site. The most promising new structures, if any, were also relaxed in r²SCAN, and count where it finds them clearly lower. A still lower one isn't ruled out.", "Each charge's spin was chosen at a k-point that splits degenerate levels, and in PBEsol unless another came close there, so a higher one may be the true one. Only the nearest neighbours are listed, so longer bonds may be left out.", "The remaining notes are on the crystal's structure and ground state.", "In a wide-gap oxide of Ti, V, Nb, Ta, Mo or W, the gap in r²SCAN is typically 0 to 15% below the measured edge of absorption, by our tests."], "caution": "Some of these results are doubtful; see the notes after them.", "structure": {"cell": {"a": 15.377, "b": 3.743, "c": 9.163, "beta": 99.5}, "sites": [["Li", "4i", 0.049, 0, 0.7527], ["Ti", "4i", 0.115, 0, 0.0939], ["Ti", "4i", 0.167, 0, 0.4354], ["Ti", "4i", 0.2295, 0, 0.7711], ["O", "2a", 0, 0, 0], ["O", "4i", 0.0736, 0, 0.2879], ["O", "4i", 0.1292, 0, 0.6129], ["O", "4i", 0.1584, 0, 0.9049], ["O", "4i", 0.2389, 0, 0.2432], ["O", "4i", 0.2958, 0, 0.5725], ["O", "4i", 0.3531, 0, 0.8878]], "relaxed_in": "r²SCAN", "starting_structure": "a measured one from the Crystallography Open Database"}, "values": {"host_band_gap_eV": 4.63, "stable_charges": [4, 3, 2, -1, -4], "further_charges_may_be_stable": true, "transition_levels": [{"charges": "+4/+3", "above_valence_band_eV": 0.87, "below_conduction_band_eV": 3.76}, {"charges": "+3/+2", "above_valence_band_eV": 1.27, "below_conduction_band_eV": 3.36}, {"charges": "+2/-1", "above_valence_band_eV": 1.49, "below_conduction_band_eV": 3.14}, {"charges": "-1/-4", "above_valence_band_eV": 2.31, "below_conduction_band_eV": 2.32}]}, "ground_state": {"method": "r²SCAN", "program": "our DFT code", "energy_above_hull_meV_per_atom": 27, "magnetic_order": "none"}, "notes_on_the_results": {"notes": ["Charges from +4 to −4 were calculated, in a supercell of 63 atoms whose images lie 9.5 Å apart. There, at one mean-value k-point, away from Γ, VASP relaxed 80 defect structures with PBEsol, and then, with r²SCAN, the best at each charge that the defect held. A relaxation stops, often at its first step in the second functional, once it is predicted to gain under 4 meV more in the first or 8 meV in the second, and that gain is counted. One that runs out of steps may have up to 50 meV left. The size correction (after Kumagai and Oba) uses a static permittivity of 15 to 43 by axis. Of three sites it is on the one that is lowest at a charge of −4, by 0.49 and 0.86 eV in PBEsol. Its other charges were started only there, and on another site its levels may differ.", "VASP then ran HSE06 on nine of the defect's structures and on the perfect cell, with the atoms held. Those are the states that were stable in r²SCAN or might become so, and the hybrid hasn't tested any other charge. The valence-band top is the perfect cell's highest level, moved by r²SCAN's step from its k-point to the true top, and the gap of 4.6 eV is HSE06's by our DFT code.", "As the Fermi level rises through the gap, the defect's charge goes from +4 to +3, then +2, then −1, then −4. (+4/+3) lies 0.87 eV above the valence-band top and 3.76 eV below the conduction-band bottom. (+3/+2) lies 1.27 eV above the valence-band top and 3.36 eV below the conduction-band bottom. (+2/−1) lies 1.49 eV above the valence-band top and 3.14 eV below the conduction-band bottom. It takes more than one electron at once (negative U), and there the charge +1 lies 0.07 eV higher and 0 lies 0.23 eV higher. (−1/−4) lies 2.31 eV above the valence-band top and 2.32 eV below the conduction-band bottom. It takes more than one electron at once (negative U), and there the charge −2 lies 0.13 eV higher and −3 lies 0.57 eV higher.", "Counting from the valence-band top, the study from r²SCAN's energies, in the same gap, has (+4/+3) at 0.86 eV; (+3/+2) at 1.17 eV; (+2/−1) at 1.34 eV; (−1/−4) at 2.20 eV.", "At a charge of −4, its 5 nearest O (at first 1.77 to 2.02 Å away) move by 0.1 to 0.5 Å outwards. At a charge of −1, with one unpaired electron and 94% of the atoms' spin on two O, one O atom nearby moves 2.8 Å, into the empty site, and then has 1 O at 1.33 Å. At a charge of +2, with two unpaired electrons and 92% of the atoms' spin on four O, one O atom nearby moves 2.9 Å, into the empty site, and then has 1 O at 1.33 Å, and 4 atoms have between them formed 2 O–O bonds of 1.33 Å. At a charge of +3, with three unpaired electrons and 94% of the atoms' spin on four O, one O atom nearby moves 3.0 Å, into the empty site, and then has 1 O at 1.34 Å, while one other O atom moves 1.8 Å, and 4 atoms have between them formed 2 O–O bonds of 1.23 to 1.34 Å. At a charge of +4, with two unpaired electrons and 91% of the atoms' spin on four O, one O atom nearby moves 1.7 Å, and then has 2 O at 1.34 to 1.42 Å, while one other O atom moves 1.5 Å, and 5 atoms have between them formed 3 O–O bonds of 1.30 to 1.42 Å.", "At a charge of 0, HSE06 leaves a force of 1.8 eV/Å, net of any in the perfect cell, on an atom of a localised state that misses being stable by 0.23 eV, so that state might gain up to some tenths of an eV by relaxing.", "The study in r²SCAN has these doubts, which the hybrid hasn't tested. With the Fermi level at the conduction-band bottom, Li on Ti's site and a distant vacancy of Li together cost 1.0 eV less, so there this vacancy may turn into such a pair.", "In the study in r²SCAN, the last hole at a charge of +4 is bound hardly more deeply, if at all, than one that traps itself in the perfect crystal, which gains 0.76 eV with its self-interaction avoided. So it may belong or pass to the host, and that charge may not be stable. In such a compound of Ti, HSE06's gap may be too wide as well as too narrow, and the levels' depths err with it."], "on_the_method": {"known_error": "This sort of defect wasn't checked systematically, but donors' levels deeper than 0.1 eV were 0.3 eV from measured ones on average, and anion vacancies' 0.5 eV."}}, "run_times": {"this_property": ["Our DFT code, r²SCAN single point (21 atoms, 36 k-points): 12 s on 4 vCPUs (Intel Xeon).", "Our DFT code, HSE06 single point with band energies (21 atoms, 25 k-points, bands at 5 k-points): 92 s on 16 vCPUs (Intel Xeon).", "Our DFT code, r²SCAN single point with band energies (21 atoms, 80 k-points, bands at 4 k-points): 22 s on 4 vCPUs (Intel Xeon).", "Our DFT code, r²SCAN DFPT Γ-point phonons, permittivity and Born charges with their ground state (21 atoms, 36 k-points, further k-points of its own for the field's response): 48 s on 16 vCPUs (AMD EPYC).", "pydefect, finite-size charge corrections, 83 runs: 2 to 3 s each on 4 vCPUs, summing to 3.0 min.", "Its runs, timed or not, include those on the perfect crystal, and the semilocal search for the defect's structures."]}}